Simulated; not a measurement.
{"formula": "RhPtZnAl", "space_group": "P4mm", "property": "optical response and colour of a metal", "method": {"name": "r²SCAN", "program": "dft", "known_error": "In our tests on 21 metals, its reflectance near 633 nm missed the measured one by 4 percentage points in the median, but by 19 to 28 in copper, TiN and AuAl₂, and in an earlier test by 38 in VN."}, "notes": ["The spectrum is that of independent particles, without local fields or spin–orbit coupling. The free electrons' damping isn't calculated, but taken as 0.1 eV. The transitions between bands are smeared by 0.1 eV, and their lifetimes, which would smooth peaks and dips, are left out.", "A reflectance is a flat surface's at normal incidence, and the colour is that of its mirror reflection in daylight. They and ε are means over polarisations. The film is free-standing and has that mean ε, and the sunlight is AM1.5G. The sphere is far smaller than the wavelength, and a value for a range is a mean over photon energy.", "The lowest plasmon is taken as the first energy at which ε₁ rises through zero with an ε₂ under 2, or under 5 if that zero is sharp. The strongest peak of energy loss can lie far higher. Over 8 eV ε₁ often grazes zero, so the plasmon can be many eV wide, and another zero could have counted. Its energy hasn't been tested against measurement."], "values": {"unscreened_plasma_energy_of_free_electrons_eV": 5.31, "least_unscreened_plasma_energy_over_polarisations_eV": 4.28, "polarisation_of_plasmon_and_onset": "across c", "lowest_plasmon_eV": 19.73, "interband_onset_eV": null, "reflectance_percent": {"450 nm": 49, "550 nm": 51, "633 nm": 54, "650 nm": 55}, "permittivity_at_633_nm": {"ε1": -2.9, "ε2": 15}, "interband_ε2": {"0.5 eV": 74, "0.75 eV": 45, "1 eV": 24, "1.25 eV": 20, "1.5 eV": 17, "2 eV": 15, "3 eV": 9.8, "5 eV": 5.6}, "plasmonic_quality_−ε1/ε2_at_633_nm": 0.19, "colour_CIELAB": {"L*": 77, "a*": 2, "b*": 3, "C*": 4}, "sunlight_absorbed_by_an_opaque_piece_percent": 39, "daylight_through_a_10_nm_film_percent": 31, "width_of_hyperbolic_range_eV": 0.0, "absorption_of_a_small_sphere_in_water_um2_per_um3": {"400 to 700 nm": 21, "700 to 1350 nm": 6.3}, "mean_interband_ε2_from_800_to_2500_nm": 33}, "structure": {"cell": {"a": 3.044, "c": 5.908}, "sites": [["Rh", "1a", 0, 0, 0], ["Pt", "1a", 0, 0, 0.4891], ["Zn", "1b", 0.5, 0.5, 0.7514], ["Al", "1b", 0.5, 0.5, 0.2355]], "relaxed_in": "r²SCAN", "starting_structure": "a calculated one from the Alexandria database"}, "ground_state": {"method": "r²SCAN", "program": "dft", "energy_above_hull_meV_per_atom": 36, "magnetic_order": "none"}, "notes_on_the_results": {"notes": ["The free electrons' plasma energy is 5.31 eV (5.8 across c and 4.3 along c). The plasmon is given for light polarised across c, where the crystal conducts best. That polarisation's ε₁ first rises through zero at 3.28 eV, but with an ε₂ of 8.4 that is too damped to count as a plasmon. The lowest zero that is sharp, or has little loss, is the plasmon at 19.73 eV.", "Up to 8 eV, the mean ε₂ of the transitions between bands has local peaks of 74 at 0.5 eV and 7.2 at 6.4 eV. For light polarised across c, the ε₂ of the transitions between bands is already over 1 at 0.3 eV, the lowest energy that is looked at, so no onset is given. A clear window, in which it stays under 1 just above the plasmon, is looked for only where the plasmon lies under 5 eV.", "At 633 nm, by axis, ε is −5.2 + 15i across c and 1.8 + 17i along c. Depending on the polarisation, it reflects 57% across c and 49% along c, a contrast of 8 points.", "Between 0.5 and 5 eV, a small sphere of it in water absorbs with its most prominent peak at 4.64 eV, where its cross-section for each volume is 57 μm² per μm³ and ε is 0.23 + 6.3i for the polarisation that absorbs most. The sphere's plasmon needs ε₁ near −3.5 and a small ε₂.", "From 1.76 eV to 2.53 eV, ε₁ is negative for one polarisation and positive for another, and that is the widest of several such stretches. But to count as hyperbolic it has to be larger in size than ε₂ in both, and no such range is 0.05 eV wide. Within that stretch it comes nearest at 1.96 eV, where ε is −5.2 + 15i across c and 1.8 + 17i along c."]}, "run_times": {"this_property": ["r²SCAN single point with independent-particle optics (4 atoms, 980 k-points, 245-point k-mesh for the optics, 54 bands, k·p interpolation between the k-points): 36 s on 4 vCPUs (AMD EPYC)."]}}